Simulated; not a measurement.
{"formula": "Sc2Rh3In2", "space_group": "R-3m", "property": "electric field gradients and quadrupole couplings", "method": {"name": "r²SCAN", "program": "dft", "known_error": "In our tests on 74 crystals, 83 quadrupole couplings of various elements lay typically 10% from the measured ones, and within 25% four times in five, though small ones can be far off."}, "notes": ["The gradients are for atoms at rest. Vzz is the tensor's principal value of largest size. A coupling is the size of eQVzz/h, for the isotope's tabulated quadrupole moment Q (Stone, IAEA, INDC(NDS)-0833, 2021). A site's number counts its element's sites in the structure's order.", "Spin–orbit coupling is left out, which can move the gradients at and beside In. In our tests it moved some heavy elements' by next to nothing, and Bi's in Bi₂Se₃ by over half."], "caution": "Some of these results are doubtful; see the notes after them.", "values": {"sites": {"Sc": {"Vzz_1e21_V_per_m2": 2.64, "asymmetry": 0.0, "isotope": "45Sc", "quadrupole_coupling_size_MHz": 14.1, "highest_NQR_line_MHz": 3.01}, "Rh1": {"Vzz_1e21_V_per_m2": -6.39, "asymmetry": 0.0}, "Rh2": {"Vzz_1e21_V_per_m2": 2.14, "asymmetry": 0.0}, "In": {"Vzz_1e21_V_per_m2": -11.1, "asymmetry": 0.0, "Vzz_axis": "along c (towards a neighbouring Rh)", "isotope": "115In", "quadrupole_coupling_size_MHz": 207, "highest_NQR_line_MHz": 34.4}}}, "structure": {"cell": {"a": 4.515, "c": 21.713}, "sites": [["Sc", "6c", 0, 0, 0.3803], ["Rh", "3a", 0, 0, 0], ["Rh", "6c", 0, 0, 0.255], ["In", "6c", 0, 0, 0.1283]], "relaxed_in": "r²SCAN", "starting_structure": "a calculated one from the Alexandria database"}, "ground_state": {"method": "r²SCAN", "program": "dft", "energy_above_hull_meV_per_atom": 67, "magnetic_order": "none"}, "notes_on_the_results": {"notes": ["By Löwdin's projections, In's p orbital along the axis of Vzz holds 0.84 electrons, and the two across it 0.69 each on average. These counts move charge from anions to cations, so they compare only between sites with like neighbours, and to about 0.03 electron. In our tests an imbalance of under 0.2 electron followed the gradient poorly.", "At Sc, Rh1 and Rh2, a coarser mesh of k-points may change the gradient by up to a quarter, or by 0.04 × 10²¹ V/m² where it is small."]}, "run_times": {"this_property": ["r²SCAN single point with electric field gradients (7 atoms, 2,916 k-points): 11 s on 16 vCPUs (AMD EPYC).", "r²SCAN single point with electric field gradients (7 atoms, 1,372 k-points): 19 s on 4 vCPUs (AMD EPYC).", "r²SCAN single point (7 atoms, 864 k-points): 23 s on 4 vCPUs (AMD EPYC).", "Together these used 5.7 vCPU-minutes."]}}